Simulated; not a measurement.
{"series": "iPr-amd* → CH3CH(CH3)NC(CH2)NCH(CH3)CH3* + H* (iPr-amd is N,N'-diisopropylacetamidinate, C8H17N2), on the clean faces of conductors", "what_changes": "the face", "about": "These values are gathered from the members' own records, and the series may have further members that aren't given here. A pair of members is compared in the methods that have both. The methods disagree on it if two put it in opposite orders, each by more than any stated margin, and it's otherwise too close to tell if one is within that margin. Signs are counted likewise. A percentage is null where the mean size is within the margin. Agreement between methods doesn't show that they're right.", "quantities": [{"quantity": "the reaction's energy, in eV", "methods_and_checks": ["Plane-wave PAW DFT. rev-vdW-DF2 made the structures and vibrations, from starts that learned potentials proposed, and r²SCAN+rVV10, optB88-vdW and RPBE are single points on those structures. optB88-vdW is close kin to rev-vdW-DF2, so their agreement shows little, and RPBE has no dispersion, so it binds large fragments too weakly. A star marks what is adsorbed. Each fragment is alone in its cell on a clean face, where a film that grows is crowded and rough. Energies are electronic, with no zero-point energy unless they say so. Against 9 binding energies of H, O and small molecules on Ru, Rh and Ir, derived from measurements, the mean absolute error was 0.33 eV (29% of the mean size) in rev-vdW-DF2, 0.49 (43%) in r²SCAN+rVV10, 0.33 (29%) in optB88-vdW and 0.29 (25%) in RPBE. In rev-vdW-DF2, all of them were too strong. RPBE's error is mostly that of NH₃ and two alkanes, which it binds too weakly or not at all. In rev-vdW-DF2, 7 differences between them of over 0.2 eV (0.61 on average) were 25% off, and 100% had the right sign. So rev-vdW-DF2 missed our pass mark (0.2 eV and 25%, with differences under 50% off and 85% right in sign). Trends between faces are barely tested. No measured case had a halogen, a precursor or a large ligand, or was on Mo or a compound."], "members": [{"member": "CoSi₂(110)", "rev-vdW-DF2": 0.39, "r²SCAN+rVV10": 0.19, "optB88-vdW": 0.49, "RPBE": 0.95}, {"member": "CoSi₂(111)", "rev-vdW-DF2": 0.18, "r²SCAN+rVV10": 0.16, "optB88-vdW": 0.18, "RPBE": 0.3}, {"member": "NiSi(111)", "rev-vdW-DF2": 0.13, "r²SCAN+rVV10": 0.03, "optB88-vdW": 0.18, "RPBE": 0.14}, {"member": "NiSi₂(111)", "rev-vdW-DF2": 0.04, "r²SCAN+rVV10": -0.2, "optB88-vdW": 0.08, "RPBE": 0.3}, {"member": "η₂-CuAl(001)", "rev-vdW-DF2": 0.36, "r²SCAN+rVV10": 0.39, "optB88-vdW": 0.31, "RPBE": 0.72}], "agreement": {"margin": 0.05, "all methods but RPBE": {"on_each_member's_sign": {"agree": 3, "disagree": 1, "too_close_to_tell": 1}, "on_each_pair's_order": {"agree": 7, "disagree": 1, "too_close_to_tell": 2}}, "all methods": {"on_each_member's_sign": {"agree": 3, "disagree": 1, "too_close_to_tell": 1}, "on_each_pair's_order": {"agree": 5, "disagree": 2, "too_close_to_tell": 3}}, "r²SCAN+rVV10 against rev-vdW-DF2": {"on_each_member's_sign": {"agree": 3, "disagree": 0, "too_close_to_tell": 2}, "on_each_pair's_order": {"agree": 7, "disagree": 0, "too_close_to_tell": 3}, "mean_difference": -0.106, "mean_absolute_difference_as_percent_of_the_mean_size": 53.6, "mean_absolute_difference_in_changes_between_members_as_percent_of_their_mean_size": 77.4}, "optB88-vdW against rev-vdW-DF2": {"on_each_member's_sign": {"agree": 4, "disagree": 0, "too_close_to_tell": 1}, "on_each_pair's_order": {"agree": 8, "disagree": 0, "too_close_to_tell": 2}, "mean_difference": 0.028, "mean_absolute_difference_as_percent_of_the_mean_size": 21.8, "mean_absolute_difference_in_changes_between_members_as_percent_of_their_mean_size": 37.6}, "RPBE against rev-vdW-DF2": {"on_each_member's_sign": {"agree": 4, "disagree": 0, "too_close_to_tell": 1}, "on_each_pair's_order": {"agree": 6, "disagree": 1, "too_close_to_tell": 3}, "mean_difference": 0.262, "mean_absolute_difference_as_percent_of_the_mean_size": 119.1, "mean_absolute_difference_in_changes_between_members_as_percent_of_their_mean_size": 144.1}}}, {"quantity": "the barrier, as the rise from the reactants to the highest of them, the top and the products, in eV", "methods_and_checks": ["Plane-wave PAW DFT. rev-vdW-DF2 made the structures and vibrations, from starts that learned potentials proposed, and r²SCAN+rVV10, optB88-vdW and RPBE are single points on those structures. optB88-vdW is close kin to rev-vdW-DF2, so their agreement shows little, and RPBE has no dispersion, so it binds large fragments too weakly. A star marks what is adsorbed. Each fragment is alone in its cell on a clean face, where a film that grows is crowded and rough. Energies are electronic, with no zero-point energy unless they say so. Against 15 barriers of small molecules on Ru, Rh, Ir and NiAl, derived from measurements (three are those of functionals that match molecular beams, one of them RPBE), the mean absolute error was 0.41 eV (46% of the mean size) in rev-vdW-DF2, 0.50 (55%) in r²SCAN+rVV10, 0.35 (39%) in optB88-vdW and 0.16 (18%) in RPBE. On average rev-vdW-DF2 put the 7 from the gas 0.56 eV (77%) too low, the 5 splittings on the surface 0.29 eV (31%) too low and the 3 recombinations 0.28 eV (22%) too high. In rev-vdW-DF2, 29 differences between them of over 0.2 eV (0.87 on average) were 58% off, and 86% had the right sign. So rev-vdW-DF2 missed our pass mark (0.2 eV and 25%, with differences under 50% off and 85% right in sign). RPBE met it. Trends between faces are barely tested. No measured case had a halogen, a precursor or a large ligand, or was on Mo or a silicide."], "members": [{"member": "CoSi₂(110)", "rev-vdW-DF2": 1.01, "r²SCAN+rVV10": 0.97, "optB88-vdW": 1.18, "RPBE": 1.54}, {"member": "CoSi₂(111)", "rev-vdW-DF2": 0.74, "r²SCAN+rVV10": 0.72, "optB88-vdW": 0.81, "RPBE": 0.88}, {"member": "NiSi(111)", "rev-vdW-DF2": 1.34, "r²SCAN+rVV10": 1.4, "optB88-vdW": 1.34, "RPBE": 1.21}, {"member": "NiSi₂(111)", "rev-vdW-DF2": 0.87, "r²SCAN+rVV10": 0.88, "optB88-vdW": 0.87, "RPBE": 1.02}, {"member": "η₂-CuAl(001)", "rev-vdW-DF2": 1.44, "r²SCAN+rVV10": 1.56, "optB88-vdW": 1.43, "RPBE": 1.8}], "agreement": {"margin": 0.05, "all methods but RPBE": {"on_each_member's_sign": {"agree": 5, "disagree": 0}, "on_each_pair's_order": {"agree": 10, "disagree": 0}}, "all methods": {"on_each_member's_sign": {"agree": 5, "disagree": 0}, "on_each_pair's_order": {"agree": 9, "disagree": 1}}, "r²SCAN+rVV10 against rev-vdW-DF2": {"on_each_member's_sign": {"agree": 5, "disagree": 0}, "on_each_pair's_order": {"agree": 10, "disagree": 0}, "mean_difference": 0.026, "mean_absolute_difference_as_percent_of_the_mean_size": 4.6, "mean_absolute_difference_in_changes_between_members_as_percent_of_their_mean_size": 21.4}, "optB88-vdW against rev-vdW-DF2": {"on_each_member's_sign": {"agree": 5, "disagree": 0}, "on_each_pair's_order": {"agree": 10, "disagree": 0}, "mean_difference": 0.046, "mean_absolute_difference_as_percent_of_the_mean_size": 4.6, "mean_absolute_difference_in_changes_between_members_as_percent_of_their_mean_size": 23.0}, "RPBE against rev-vdW-DF2": {"on_each_member's_sign": {"agree": 5, "disagree": 0}, "on_each_pair's_order": {"agree": 9, "disagree": 1}, "mean_difference": 0.21, "mean_absolute_difference_as_percent_of_the_mean_size": 24.3, "mean_absolute_difference_in_changes_between_members_as_percent_of_their_mean_size": 82.4}}}]}